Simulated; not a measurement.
{"formula": "Ni3CrSe4", "space_group": "P-43m", "property": "electric field gradients and quadrupole couplings", "method": {"name": "r²SCAN", "program": "our DFT code", "known_error": "In our tests on 74 crystals, none a known magnet or with a U, 83 quadrupole couplings lay typically 10% from the measured ones, but small ones can be far off, and in four salts with nearly degenerate d orbitals Fe's Mössbauer splittings were mostly 1.6 to 3 times too large."}, "notes": ["The gradients are for atoms at rest. Vzz is the tensor's principal value of largest size. A coupling is the size of eQVzz/h, for the isotope's tabulated quadrupole moment Q (Stone, IAEA, INDC(NDS)-0833, 2021).", "The gradient at Ni is less sure than the known error says. In our repeats of gradients over 0.3 × 10²¹ V/m² that passed our other checks, our DFT code's and VASP's sizes differed by over a quarter at 17 of 48 sites of Ni and 12 of 44 of Ir, against 4% of all others.", "The remaining notes are on the crystal's structure and ground state.", "Without a U, r²SCAN can turn an insulating sulfide or selenide with moments into a metal, as r²SCAN did GaV₄S₈ in our tests, though most such metals had no gap in HSE06 either.", "r²SCAN can give a metal moments that are too large, or that the real one lacks, and can choose the wrong order."], "caution": "Some of these results are doubtful; see the notes after them.", "structure": {"cell": {"a": 5.392}, "sites": [["Ni", "3c", 0, 0.5, 0.5], ["Cr", "1b", 0.5, 0.5, 0.5], ["Se", "4e", 0.2511, 0.2511, 0.2511]], "relaxed_in": "r²SCAN", "starting_structure": "a calculated one from the Open Quantum Materials Database"}, "values": {"sites": {"Ni": {"Vzz_1e21_V_per_m2": -0.7, "asymmetry": 0.69, "Vzz_axis": "along ⟨100⟩", "isotope": "61Ni", "quadrupole_coupling_size_MHz": 2.73, "highest_NQR_line_MHz": 1.47}, "Cr": {"Vzz_1e21_V_per_m2": -0.43, "asymmetry": 0.0, "isotope": "53Cr", "quadrupole_coupling_size_MHz": 1.56, "highest_NQR_line_MHz": 0.782}, "Se": {"Vzz_1e21_V_per_m2": -6.74, "asymmetry": 0.12}}}, "ground_state": {"method": "r²SCAN", "program": "our DFT code", "energy_above_hull_meV_per_atom": 89, "magnetic_order": "antiferromagnetic"}, "repeats": [{"of": "a calculation of field gradients", "report": ["Electric field gradients at Ni, by VASP in r²SCAN, for the crystal at rest. Vzz is the tensor's principal value of largest size, in 10²¹ V/m², and η its asymmetry. C_Q is the size of eQVzz/h, for ⁶¹Ni, which has spin 3/2 and Q = +162 mb. Every atom is held where it was in our DFT code's calculation of the field gradients.", "Ni: Vzz = −0.60 to +0.37 along ⟨100⟩ and η = 0.00 to 0.48, so ⁶¹Ni has C_Q = 1.44 to 2.35 MHz and its NQR line at 0.72 to 1.22 MHz. A coarser mesh of k-points changes it by 15%.", "Vzz at other sites: Cr −0.39, Se −6.74.", "In our tests in r²SCAN, gradients of under 10²¹ V/m² differed between the two codes by 0.09 × 10²¹ or more at one site in ten.", "The number of sites follows from the structure, which the repeat holds, so it isn't checked."]}], "notes_on_the_results": {"notes": ["At Ni, a coarser mesh of k-points changes the gradient by 13%.", "By Löwdin's projections, Ni's d orbitals hold 8.81 electrons, and dxy + dx²−y² − (dxz + dyz)/2 − dz² is −0.07, with z along the axis of Vzz. These counts move charge from anions to cations, so they compare only between sites with like neighbours, and to about 0.03 electron. A positive imbalance makes Vzz more positive, but uneven p orbitals, which aren't counted, often outweigh it.", "At Cr and Se, a coarser mesh of k-points may change the gradient by up to a quarter, or by 0.04 × 10²¹ V/m² where it is small.", "The gradients are those of the magnetic state, whose order, uneven filling of the orbitals or slight distortion can give a site a gradient or an asymmetry that the structure's symmetry forbids. Where it makes a site's atoms differ, the largest is given. Vzz runs from −0.70 to +0.48 at Ni. An NQR line leaves out the hyperfine field of that order, which would split it."]}, "run_times": {"this_property": ["Our DFT code, r²SCAN single point with electric field gradients, 2 runs (16 atoms, spin-polarised): 65 s (294 k-points) and 1.8 min (576 k-points) on 16 vCPUs (AMD EPYC).", "Our DFT code, r²SCAN single point (16 atoms, 432 k-points, spin-polarised): 1.7 min on 16 vCPUs (AMD EPYC).", "Together these used 73 vCPU-minutes."]}}